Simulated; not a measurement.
{"formula": "TiSnS2", "space_group": "P6_3/mmc", "property": "optical response and colour of a metal", "method": {"name": "r²SCAN", "program": "dft", "known_error": "In our tests on 21 metals, its reflectance near 633 nm missed the measured one by 4 percentage points in the median, but by 19 to 28 in copper, TiN and AuAl₂, and in an earlier test by 38 in VN."}, "notes": ["The spectrum is that of independent particles, without local fields or spin–orbit coupling. The free electrons' damping isn't calculated, but taken as 0.1 eV. The transitions between bands are smeared by 0.1 eV, and their lifetimes, which would smooth peaks and dips, are left out.", "These are the figures of the magnetic order that is given, and can change much with that order. The plasma energy and colour can be far off if the moments are false.", "The lowest plasmon is taken as the first energy at which ε₁ rises through zero with an ε₂ under 2, or under 5 if that zero is sharp. The strongest peak of energy loss can lie far higher.", "The remaining notes are on the crystal's structure and ground state.", "Without a U, r²SCAN can turn an insulating sulfide or selenide with moments into a metal, as r²SCAN did GaV₄S₈ in our tests, though most such metals had no gap in HSE06 either.", "r²SCAN can give a metal moments that are too large, or that the real one lacks, and can choose the wrong order."], "caution": "The crystal's structure or ground state is in some doubt; see the notes after the results.", "values": {"unscreened_plasma_energy_of_free_electrons_eV": 4.3, "least_unscreened_plasma_energy_over_polarisations_eV": 2.14, "polarisation_of_plasmon_and_onset": "across c", "lowest_plasmon_eV": 7.64, "interband_onset_eV": null, "reflectance_percent": {"450 nm": 43, "550 nm": 50, "633 nm": 46, "650 nm": 45}, "permittivity_at_633_nm": {"ε1": 3.7, "ε2": 13}, "dip_in_reflectance": {"wavelength_nm": 660, "reflectance_percent": 44}, "interband_ε2": {"0.5 eV": 12, "0.75 eV": 16, "1 eV": 17, "1.25 eV": 10, "1.5 eV": 14, "2 eV": 14, "3 eV": 8.5, "5 eV": 10}, "colour_CIELAB": {"L*": 76, "a*": -5, "b*": 7, "C*": 8}, "sunlight_absorbed_by_an_opaque_piece_percent": 48, "daylight_through_a_10_nm_film_percent": 33, "width_of_hyperbolic_range_eV": 0.06, "absorption_of_a_small_sphere_in_water_um2_per_um3": {"400 to 700 nm": 24, "700 to 1350 nm": 6.7}, "mean_interband_ε2_from_800_to_2500_nm": 14}, "structure": {"cell": {"a": 3.374, "c": 17.075}, "sites": [["Ti", "2c", "1/3", "2/3", 0.25], ["Sn", "2a", 0, 0, 0], ["S", "4e", 0, 0, 0.1634]], "relaxed_in": "r²SCAN", "starting_structure": "a calculated one from the Alexandria database"}, "ground_state": {"method": "r²SCAN", "program": "dft", "energy_above_hull_meV_per_atom": 59, "magnetic_order": "ferromagnetic", "kind_of_order_is_decided_in_this_method": false}, "notes_on_the_results": {"notes": ["A reflectance is a flat surface's at normal incidence, and the colour is that of its mirror reflection in daylight. They and ε are means over polarisations. The film is free-standing, and the sunlight is AM1.5G. The sphere is far smaller than the wavelength, and a value for a range is a mean over photon energy. The dip is the lowest clear local minimum from 390 to 750 nm, and its place is only rough.", "The crystal is so anisotropic that the film is calculated from the whole tensor of ε, and not from its mean. The film's value is the daylight that passes through flat grains which are much wider than the wavelength, averaged over all their orientations, for unpolarised light that falls face on. A single crystal 10 nm thick would pass 31 to 36%, depending on its orientation. A film whose grains are far smaller than its thickness would pass 34%, by Bruggeman's effective medium. We haven't tested either model of the grains against a measured film, and grains of a size between them can give a value outside both.", "The free electrons' plasma energy is 4.30 eV (5.0 across c and 2.1 along c). The plasmon is given for light polarised across c, where the crystal conducts best. That polarisation's ε₁ first rises through zero at 3.14 eV, but with an ε₂ of 4.6 that is too damped to count as a plasmon. With such a loss a zero counts only if its width is under a fifth of its energy, and this one's width is 1.28 eV. The lowest zero that is sharp, or has little loss, is the plasmon at 7.64 eV. By axis, the lowest plasmons are: 7.64 eV (a zero at 3.14 eV is too damped) across c and none under 8 eV (a zero at 0.45 eV is too damped) along c.", "Up to 8 eV, the mean ε₂ of the transitions between bands has local peaks of 19 at 0.9 eV and 12 at 4.3 eV. For light polarised across c, the ε₂ of the transitions between bands is already over 1 at 0.3 eV, the lowest energy that is looked at, so no onset is given. A clear window, in which it stays under 1 just above the plasmon, is looked for only where the plasmon lies under 5 eV.", "At 633 nm, by axis, ε is −0.35 + 14i across c and 12 + 12i along c. Depending on the polarisation, it reflects 48% across c and 40% along c, a contrast of 8 points.", "Between 0.5 and 5 eV, a small sphere of it in water absorbs with its most prominent peak at 3.06 eV, where its cross-section for each volume is 37 μm² per μm³ and ε is −0.52 + 5.0i for the polarisation that absorbs most. By 5 eV that cross-section has risen further, to 56. The sphere's plasmon needs ε₁ near −3.5 and a small ε₂.", "From 1.09 eV to 1.15 eV the crystal is hyperbolic: ε₁ is negative for one polarisation and positive for another, and in both larger in size than ε₂. The loss matters least at 1.12 eV, where ε is −18 + 17i across c and 13 + 5.3i along c. Its lower end is set by the negative ε₁, and just beyond it ε is −20 + 20i across c. Its upper end is set by the negative ε₁, and just beyond it ε is −15 + 15i across c.", "The remaining notes are on the crystal's structure and ground state.", "Another structure of this formula, one from Alexandria in space group R-3m, lies 25 meV per atom below the crystal.", "The magnetic order is undecided, since the lowest states are too close to rank with confidence."]}, "run_times": {"this_property": ["r²SCAN single point with independent-particle optics (8 atoms, 900 k-points, 99 bands, k·p interpolation between the k-points, spin-polarised): 3.1 min on 4 vCPUs (Intel Xeon)."]}}